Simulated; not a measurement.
{"formula": "Ac6AsP5", "space_group": "C2/m", "property": "Bader charges", "method": {"name": "r²SCAN+rVV10, with Bader's analysis of the density", "program": "our DFT code", "known_error": "In our tests on over 100 crystals, our DFT code's and VASP's mean charges of an element differed by 0.01 e in the median, and by about 0.3 e at most, in perchlorates, where our DFT code's match a calculation with all the electrons."}, "notes": ["A Bader charge is not an oxidation state: in a salt it's usually smaller, and in an alloy it also counts how the atoms share the space.", "Our own script averages the atoms' charges, and gives any maximum of the density on a bond between two like atoms of a non-metal or metalloid to those atoms.", "The values leave out spin–orbit coupling."], "caution": "The crystal's structure or ground state is in some doubt; see the notes after the results.", "values": {"mean_charges_e": {"Ac": 1.87, "As": -1.82, "P": -1.88}, "mean_basin_volumes_Å3": {"Ac": 26.4, "As": 38.0, "P": 36.2}}, "structure": {"cell": {"a": 7.729, "b": 13.388, "c": 7.73, "beta": 109.48}, "sites": [["Ac", "4i", 0.2525, 0, 0.748], ["Ac", "8j", 0.2479, 0.3317, 0.7486], ["As", "2a", 0, 0, 0], ["P", "2d", 0, 0.5, 0.5], ["P", "4g", 0, 0.3333, 0], ["P", "4h", 0, 0.1662, 0.5]], "relaxed_in": "r²SCAN+rVV10", "starting_structure": "a calculated one from the Alexandria database"}, "ground_state": {"method": "r²SCAN+rVV10", "program": "our DFT code", "energy_above_hull_meV_per_atom": 1, "magnetic_order": "none"}, "notes_on_the_results": {"notes": ["The remaining notes are on the crystal's structure and ground state.", "In r²SCAN+rVV10, a gap as narrow as this crystal's is often half the real one, or less."]}, "run_times": {"this_property": ["Our DFT code, r²SCAN+rVV10 single point with Bader charges (12 atoms, 5×5×5 k-mesh): 19 s on 16 vCPUs (Intel Xeon)."]}}